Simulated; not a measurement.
{"formula": "TaMo2O6", "space_group": "P4_2nm", "property": "electronic permittivity and Born charges", "method": {"name": "HSE06 perturbation theory, with the ions held, on the structure from r²SCAN+U (U = 2.7 eV on Mo), in its magnetic order", "program": "dft", "known_error": "In our tests of HSE06 on 15 magnetic insulators, beside four in which it gave no value or didn't finish, the electronic permittivity was typically 6% from the measured one, and no crystal's mean error was much over 10%, except in two compounds of Eu, whose values were 20 and 51% too high, but no tested crystal had a moment on a 4d or 5d metal."}, "notes": ["The indices and the reflectance, at normal incidence, hold well below the gap and above the vibrations, and the polarisability is by Clausius and Mossotti's relation. A single permittivity is a mean over directions, and the single index and the reflectance follow from the mean electronic permittivity. The principal indices are listed lowest first, and the birefringence is their spread.", "Tensors have x along a and y in the plane of a and b, and a Born tensor is that of the atom at its site's listed position, with a row for each direction of the field. An element's sites are numbered in the structure's order.", "The values leave out spin–orbit coupling.", "The remaining notes are on the crystal's structure and ground state.", "The gap in r²SCAN+U may be too narrow, but a U on Mo or W can also open a gap in a crystal that is really a metal.", "r²SCAN+U can choose the wrong magnetic order, or give one to a crystal that really has none.", "With a U, an order of the d orbitals can distort a crystal far more than it really does."], "caution": "Some of these results are doubtful; see the notes after them.", "values": {"electronic_permittivity": 7.76, "refractive_index": 2.79, "principal_refractive_indices": [2.715, 2.82, 2.82], "birefringence": 0.105, "reflectance_below_the_gap": 0.222, "electronic_polarisability_Å3_per_formula_unit": 17.6, "electronic_permittivity_tensor": [[7.95, 0, 0], [0, 7.95, 0], [0, 0, 7.37]], "born_charges_e": [{"site": "Ta", "mean": 8.12, "tensor": [[7.93, -0.65, 0], [-0.65, 7.93, 0], [0, 0, 8.48]]}, {"site": "Mo1", "mean": 5.71, "tensor": [[5.7, -2.01, 0], [-2.01, 5.7, 0], [0, 0, 5.73]]}, {"site": "Mo2", "mean": 3.03, "tensor": [[3.03, -0.81, 0], [-0.81, 3.03, 0], [0, 0, 3.02]]}, {"site": "O1", "mean": -2.6, "tensor": [[-2.26, -1.14, -0.31], [-1.14, -2.26, -0.31], [-0.27, -0.27, -3.29]]}, {"site": "O2", "mean": -2.83, "tensor": [[-2.99, -1.85, 1.13], [-1.85, -2.99, 1.13], [0.36, 0.36, -2.51]]}, {"site": "O3", "mean": -3.0, "tensor": [[-3.09, -1.79, -0.04], [-1.79, -3.09, -0.04], [-0.3, -0.3, -2.81]]}]}, "structure": {"cell": {"a": 4.763, "c": 9.396}, "sites": [["Ta", "2a", 0, 0, 0], ["Mo", "2a", 0, 0, 0.3331], ["Mo", "2a", 0, 0, 0.664], ["O", "4c", 0.1898, 0.1898, 0.1588], ["O", "4c", 0.2012, 0.2012, 0.8394], ["O", "4c", 0.2064, 0.2064, 0.4931]], "relaxed_in": "r²SCAN+U (U = 2.7 eV on Mo)", "starting_structure": "a calculated one from the Alexandria database"}, "ground_state": {"method": "r²SCAN+U", "program": "dft", "energy_above_hull_meV_per_atom": 16, "magnetic_order": "antiferromagnetic"}, "notes_on_the_results": {"notes": ["Where the gap without exact exchange is narrow or closed, as it is here, HSE06's electronic permittivity can be far off.", "The structure's stability wasn't tested in HSE06. In r²SCAN+U a vibration at Γ is imaginary, at 209i cm⁻¹.", "The remaining notes are on the crystal's structure and ground state.", "The crystal's relaxation began in space group P4_2/mnm with 18 atoms in the primitive cell, and didn't keep that symmetry.", "A U works against bonds between atoms of Mo or W, and favours moments in their place: in our tests with r²SCAN, it removed the pairs of MoO₂'s measured structure, and took the real La₂Mo₂O₇ from 9 to 67 meV per atom above the hull. Here such atoms have moments and lie near enough to bond, so those moments, the structure and any gap may be false, and the crystal may seem more stable than it is."]}, "run_times": {"this_property": ["HSE06 single point (18 atoms, 75 k-points, spin-polarised): 3.4 min on 16 vCPUs (AMD EPYC).", "HSE06 DFPT permittivity and Born charges with their ground state (18 atoms, 75 k-points, 256-point k-mesh for the field's response in a reduced basis, 18-point k-mesh for the exact exchange in that response, spin-polarised): 57 min on 32 vCPUs (AMD EPYC).", "Together these used 31 vCPU-hours."]}}